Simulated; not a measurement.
{"material": "amorphous Zn₄₁In₂₈Sn₂₄W₇ oxide", "family": "amorphous oxide semiconductors", "design": {"base": "Zn", "second": "In", "second_percent": 28, "third": "Sn", "third_percent": 24, "fourth": "W", "fourth_percent": 7}, "nominal_atomic_percent": {"In": 11.11, "O": 60.32, "Sn": 9.52, "W": 2.78, "Zn": 16.27}, "method": "One cell of this glass, which learned potentials quenched from the melt and DFT then relaxed. One cell's values scatter about the glass's. Springs kept the hot anions from pairing. So fast a quench leaves more disorder than a real glass has, and the composition may really crystallise or unmix. VASP then calculated the cells in r²SCAN+rVV10 at one k-point, without spin. A cell counts as relaxed if no force is over 0.15 eV/Å. A learned potential proposes how the ions follow a strain or a field, and directions in which it slides are pinned. That can leave one cell's modulus a fifth too high. The moduli are Voigt's averages, an upper bound. Neighbours are counted within 1.32 times the cation's usual distance to its three nearest anions, and their means are over the cations. The mean bond length averages each kind of bond's median. The formation energy is from the elements' crystals and molecules, whose runs had their own cutoff and k-meshes, with no correction. The electrons' responses are plain r²SCAN's. ε∞ is from our DFT code, by perturbation theory on a 3×3×3 mesh, with the cells as VASP had relaxed them. The ions' part of κ is VASP's, with Born charges from a finite field at one k-point. The spectrum is VASP's, of independent electrons on a 3×3×3 mesh, with the empty bands raised by HSE06's shift. Tauc's line is fitted where α is 30,000 to 200,000 per cm, and no gap is given where it ends well below the cells' lowest transitions. The index is at 633 nm, from our DFT code's ε∞, with that spectrum's dispersion.", "check_against_measurements": {"summary": "Against measurements on dense films and bulk glasses of oxides and oxynitrides, this method's mean error, and its root-mean-square error in a change, were: density 1% low and 5% (45 cases); Young's modulus 18% low and 21% (29 cases); index 1% high and 3% (34 cases); dielectric constant κ 3% low and 37% (76 cases); Tauc gap 13% low and 23% (31 cases, and 1 with no value). Over amorphous materials of all sorts, they were 1% high and 2% for 50 bond lengths, and 1% high and 13% for 53 coordination numbers. No formation energy or thermal conductivity was compared. Those cases had ε∞ from VASP's finite field at one k-point, so the index and κ with our DFT code's ε∞ haven't been compared with measurements.", "properties": {"density": {"bar": "met", "least_change_taken_as_resolved": "12%"}, "Young's modulus": {"bar": "missed, with an error in a change of 21% (23% among films), against a bar of 11% and 64% for predicting no change", "least_change_taken_as_resolved": "26%"}, "refractive index": {"bar": "missed, with an error in a change of 4.1% among films, against a bar of 3.5% and 19% for predicting no change", "least_change_taken_as_resolved": "7%"}, "dielectric constant κ": {"bar": "missed, with an error in a change of 37% (45% among films), against a bar of 15% and 90% for predicting no change", "least_change_taken_as_resolved": "57%"}, "mean bond length": {"bar": "missed, with an error in a change of 2.7% among films, against a bar of 2% and 22% for predicting no change", "least_change_taken_as_resolved": "4%"}, "mean coordination number": {"bar": "missed, with an error in a change of 13% (15% among films), against a bar of 10% and 69% for predicting no change", "least_change_taken_as_resolved": "17%"}}}, "atoms_in_the_cell": {"In": 12, "O": 60, "Sn": 10, "W": 2, "Zn": 16}, "density_g_per_cm3": 6.372, "youngs_modulus_gpa": 76.585, "mean_coordination": 5.1, "mean_bond_length_angstrom": 2.053, "formation_energy_ev_per_atom": -1.747, "static_dielectric_constant": 18.152, "refractive_index": 2.117, "tauc_gap_ev": 2.647, "bulk_modulus_gpa": 99.037, "shear_modulus_gpa": 27.928, "electronic_dielectric_constant": 4.239, "hse06_gap_between_levels_at_gamma_ev": 2.23, "failures": [], "structure_from_the_learned_potential": {"cubic_cell_side_angstrom": 10.902, "positions_angstrom": {"In": [[1.686, 10.049, 7.449], [3.874, 10.492, 3.899], [6.23, 2.198, 3.066], [2.746, 7.779, 5.26], [4.417, 7.769, 9.198], [5.674, 2.536, 6.233], [3.458, 4.906, 1.435], [8.199, 3.764, 1.218], [7.598, 5.462, 8.918], [6.847, 8.766, 3.747], [0.277, 5.011, 3.646], [10.587, 5.948, 7.071]], "O": [[6.257, 3.611, 8.481], [2.374, 2.928, 1.233], [3.079, 5.467, 10.318], [5.706, 6.136, 9.723], [10.666, 7.556, 0.74], [1.709, 3.846, 4.595], [8.816, 8.757, 3.311], [4.847, 1.418, 4.422], [6.37, 0.935, 7.357], [4.915, 3.58, 0.35], [9.346, 7.548, 6.187], [4.797, 1.144, 1.432], [8.662, 2.417, 9.992], [7.715, 1.824, 1.711], [0.051, 4.054, 10.274], [2.848, 8.485, 3.22], [5.824, 8.773, 8.022], [1.443, 6.298, 5.997], [7.521, 1.858, 4.969], [0.346, 9.938, 3.336], [3.876, 5.358, 7.731], [5.007, 6.37, 1.938], [0.484, 9.789, 9.128], [1.077, 8.979, 5.795], [4.295, 3.813, 3.104], [1.157, 0.85, 5.994], [2.683, 0.51, 10.767], [6.996, 4.196, 2.871], [6.734, 0.134, 10.21], [1.089, 4.166, 7.626], [10.132, 4.421, 1.909], [0.223, 6.519, 9.128], [2.27, 8.345, 0.596], [8.234, 7.642, 9.032], [2.568, 8.166, 8.459], [9.454, 10.107, 0.058], [8.463, 10.03, 7.931], [4.938, 8.638, 0.062], [10.887, 1.251, 0.997], [8.1, 5.504, 0.097], [3.568, 2.598, 9.409], [2.232, 0.906, 3.553], [7.432, 8.512, 0.784], [3.556, 2.895, 6.38], [0.76, 1.631, 8.776], [7.08, 6.335, 6.991], [9.675, 4.811, 5.178], [6.172, 4.387, 5.431], [5.368, 9.658, 2.666], [9.212, 2.048, 7.046], [1.785, 5.799, 2.249], [9.258, 4.653, 8.023], [0.099, 7.168, 3.717], [3.366, 0.218, 7.763], [7.174, 9.588, 5.645], [3.987, 6.018, 5.071], [6.746, 6.786, 4.257], [9.776, 10.654, 5.283], [4.106, 9.337, 5.587], [10.466, 2.048, 3.945]], "Sn": [[8.158, 0.429, 6.361], [1.102, 8.105, 9.898], [10.22, 8.719, 4.763], [7.928, 9.456, 9.879], [7.639, 8.275, 7.172], [4.619, 4.4, 9.409], [10.163, 2.929, 8.661], [1.24, 7.743, 2.191], [2.55, 4.652, 6.247], [5.501, 5.323, 3.673]], "W": [[0.533, 0.627, 4.342], [3.577, 1.946, 0.316]], "Zn": [[4.967, 10.294, 7.166], [5.701, 10.305, 0.761], [0.616, 0.407, 10.331], [2.478, 1.929, 7.84], [9.024, 0.989, 0.63], [6.982, 1.797, 9.144], [7.961, 5.643, 5.291], [3.157, 2.606, 4.181], [6.473, 6.862, 0.557], [0.353, 3.057, 1.042], [10.104, 5.738, 0.107], [1.52, 4.96, 9.371], [4.112, 8.181, 1.705], [9.258, 8.782, 1.475], [9.166, 2.95, 5.272], [5.318, 5.823, 6.557]]}}, "structure_relaxed_by_dft": {"cubic_cell_side_angstrom": 10.877, "positions_angstrom": {"In": [[1.622, 10.088, 7.45], [3.864, 10.46, 3.892], [6.204, 2.181, 3.063], [2.756, 7.787, 5.295], [4.398, 7.732, 9.164], [5.662, 2.536, 6.234], [3.43, 4.909, 1.437], [8.167, 3.751, 1.211], [7.588, 5.438, 8.903], [6.802, 8.736, 3.743], [0.286, 5.01, 3.608], [10.561, 5.928, 7.061]], "O": [[6.24, 3.588, 8.449], [2.362, 2.933, 1.231], [3.076, 5.484, 10.296], [5.703, 6.112, 9.698], [10.647, 7.544, 0.746], [1.705, 3.86, 4.577], [8.771, 8.718, 3.317], [4.836, 1.404, 4.43], [6.354, 0.924, 7.34], [4.905, 3.565, 0.343], [9.35, 7.546, 6.205], [4.79, 1.144, 1.43], [8.636, 2.416, 9.983], [7.687, 1.808, 1.715], [0.06, 4.012, 10.249], [2.866, 8.47, 3.244], [5.813, 8.739, 7.998], [1.444, 6.32, 6.022], [7.516, 1.844, 4.95], [0.345, 9.854, 3.259], [3.876, 5.372, 7.713], [5.0, 6.356, 1.936], [0.441, 9.745, 9.115], [1.09, 9.036, 5.745], [4.271, 3.799, 3.093], [1.143, 0.911, 5.956], [2.658, 0.521, 10.731], [6.978, 4.176, 2.868], [6.72, 0.126, 10.178], [1.116, 4.126, 7.606], [10.101, 4.41, 1.894], [0.226, 6.483, 9.123], [2.258, 8.39, 0.608], [8.232, 7.618, 9.018], [2.552, 8.168, 8.428], [9.448, 10.082, 0.066], [8.466, 10.008, 7.915], [4.921, 8.606, 0.045], [10.866, 1.216, 1.043], [8.084, 5.489, 0.1], [3.533, 2.616, 9.379], [2.224, 0.869, 3.526], [7.409, 8.507, 0.787], [3.559, 2.912, 6.353], [0.736, 1.57, 8.733], [7.086, 6.313, 6.977], [9.671, 4.799, 5.163], [6.16, 4.377, 5.421], [5.359, 9.651, 2.651], [9.211, 2.031, 7.02], [1.77, 5.848, 2.219], [9.24, 4.626, 8.0], [0.099, 7.139, 3.73], [3.337, 0.239, 7.711], [7.196, 9.559, 5.629], [3.971, 6.006, 5.06], [6.725, 6.762, 4.266], [9.765, 10.63, 5.242], [4.173, 9.294, 5.566], [10.456, 2.036, 3.901]], "Sn": [[8.143, 0.427, 6.349], [1.102, 8.076, 9.887], [10.188, 8.685, 4.749], [7.929, 9.432, 9.859], [7.628, 8.252, 7.161], [4.608, 4.393, 9.379], [10.137, 2.902, 8.646], [1.219, 7.817, 2.22], [2.557, 4.669, 6.22], [5.483, 5.302, 3.663]], "W": [[0.519, 0.598, 4.312], [3.572, 1.948, 0.313]], "Zn": [[4.949, 10.276, 7.161], [5.688, 10.27, 0.754], [0.601, 0.386, 10.334], [2.447, 1.966, 7.795], [8.996, 0.975, 0.652], [6.954, 1.788, 9.133], [7.943, 5.596, 5.278], [3.137, 2.584, 4.185], [6.457, 6.852, 0.556], [0.346, 3.024, 1.052], [10.097, 5.718, 0.126], [1.525, 4.925, 9.359], [4.088, 8.159, 1.693], [9.233, 8.753, 1.49], [9.159, 2.939, 5.246], [5.32, 5.837, 6.533]]}}, "run_times": ["r²SCAN response to a field in our DFT code, 4 runs (96 to 101 atoms): 27 to 32 s each on one H100."]}